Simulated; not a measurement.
{"formula": "Rb2CoF4", "space_group": "I4/mmm", "property": "refractive index and optical absorption", "method": {"name": "r²SCAN+U by independent particles, moved to HSE06's gap, without excitons, local fields, phonons or spin–orbit coupling", "program": "dft", "known_error": "We have no test on magnets, and in our tests on 54 other crystals with direct gaps over 1.2 eV, it missed the refractive index measured below the gap by 3% on average."}, "notes": ["In a magnet one shift for all transitions is crude, and those within an ion's own shell, which colour many such crystals, are missing.", "The onsets share the error of HSE06's gap. In our tests on 44 magnetic insulators of 3d metals, HSE06 missed the measured gap, mostly an edge of absorption, by 0.7 eV on average, and was usually too wide.", "The remaining notes are on the crystal's structure and ground state.", "In our tests on five chlorides and bromides, the gap in r²SCAN with a U was up to 1.5 eV too narrow. We have tested no fluoride, whose gap may be several eV too narrow.", "r²SCAN+U can choose the wrong magnetic order, or give one to a crystal that really has none."], "values": {"refractive_index_at_long_wavelengths": 1.49, "electronic_permittivity": 2.21, "refractive_index_at_589_nm": 1.5, "birefringence_at_long_wavelengths": 0.002, "birefringence_at_589_nm": 0.002, "abbe_number": 83, "onset_of_direct_absorption_at_1_per_μm_eV": 6.39, "onset_above_band_gap_eV": 1.31, "onset_of_direct_absorption_at_10_per_μm_eV": 7.13, "direct_absorption_at_589_nm_per_μm": 0, "efficiency_of_an_ideal_solar_cell_0.5_μm_thick_by_direct_absorption_percent": 0.0}, "structure": {"cell": {"a": 4.137, "c": 13.717}, "sites": [["Rb", "4e", 0, 0, 0.3539], ["Co", "2a", 0, 0, 0], ["F", "4c", 0, 0.5, 0], ["F", "4e", 0, 0, 0.148]], "relaxed_in": "r²SCAN+U (U = 2.3 eV on Co)", "starting_structure": "a calculated one from the Materials Project"}, "ground_state": {"method": "r²SCAN+U", "program": "dft", "energy_above_hull_meV_per_atom": 0, "magnetic_order": "antiferromagnetic"}, "notes_on_the_results": {"notes": ["Every transition is moved up by 1.20 eV, which makes the least direct gap 5.10 eV, as in HSE06. The band gap in HSE06 is 5.08 eV, and without phonons nothing is absorbed between the two.", "The transition across r²SCAN+U's least direct gap is forbidden or nearly so: its Kane energy 2|p|²/m is under 0.01 eV. No transition at that point up to 3.0 eV higher has a mean Kane energy of 1 eV.", "Direct absorption that is under 1 per μm, but can still matter in a thick piece, begins at the least direct gap of 5.10 eV.", "Some polarisation reaches 1 per μm at 5.98 eV, and each has done so by 7.04 eV. But they don't all reach it at once until 7.59 eV. By axis, it is first reached at 6.37 eV across c and 5.98 eV along c.", "Up to 12 eV, the mean ε₂, smoothed, has 5 peaks, of which the lowest in energy and the most prominent are 0.43 at 7.2 eV, 0.84 at 7.8 eV, 0.97 at 9.6 eV and 1.4 at 10.8 eV."]}, "run_times": {"this_property": ["HSE06 single point with band energies (14 atoms, 24 k-points, bands at 6 k-points, spin-polarised): 36 s on 16 vCPUs (Intel Xeon).", "r²SCAN+U single point with independent-particle optics, 2 runs (14 atoms, 160 k-points, spin-polarised): 36 s (1 k-point for the optics, 37 empty bands) and 7.5 min (58 empty bands) on 16 vCPUs (AMD EPYC).", "Together these used 2.3 vCPU-hours."]}}